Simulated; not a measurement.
{"formula": "Y2IrPt3Ge4", "space_group": "P-4m2", "property": "plasma frequency and Fermi velocity", "method": {"name": "r²SCAN", "program": "The DFT code and BoltzTraP2 26.3.1", "known_error": "In our tests on 28 metals, its plasma frequencies missed the measured ones by 13% in the median and were mostly too high, most of all in the magnets Fe and FeSn, at 1.7 and 2.6 times the measured."}, "notes": ["BoltzTraP2 interpolated the bands from 276 irreducible k-points. The sums over the Fermi surface are at 300 K, without spin–orbit coupling. The plasma frequency is Drude's, unscreened. All electrons are taken to have one mean free path λ, which isn't calculated. Correlations that make electrons heavier are left out."], "values": {"plasma_frequency_eV": 4.46, "rms_fermi_velocity_1e5_m_per_s": 5.64, "resistivity_times_mean_free_path_1e-16_ohm_m2": 14.6, "lowest_plasma_frequency_eV": 4.45, "highest_plasma_frequency_eV": 4.47, "resistivity_times_mean_free_path_along_best_axis_1e-16_ohm_m2": 14.4, "resistivity_times_mean_free_path_along_worst_axis_1e-16_ohm_m2": 14.8}, "structure": {"cell": {"a": 4.107, "c": 10.723}, "sites": [["Y", "2g", 0, 0.5, 0.2425], ["Ir", "1a", 0, 0, 0], ["Pt", "1b", 0.5, 0.5, 0], ["Pt", "2g", 0, 0.5, 0.6393], ["Ge", "1c", 0.5, 0.5, 0.5], ["Ge", "1d", 0, 0, 0.5], ["Ge", "2g", 0, 0.5, 0.8649]], "relaxed_in": "r²SCAN", "starting_structure": "a calculated one from the Alexandria database"}, "ground_state": {"method": "r²SCAN", "program": "dft", "energy_above_hull_meV_per_atom": 14, "magnetic_order": "none"}, "notes_on_the_results": {"notes": ["The plasma frequency is 4.47 eV in the ab plane and 4.45 along c, with a root mean square of 4.46. On their own k-mesh, these sums have 0.43 states per eV and atom at the Fermi level.", "The resistivity times λ is 14.4 × 10⁻¹⁶ Ω m² in the ab plane and 14.8 along c, with a harmonic mean of 14.6."]}, "run_times": {"this_property": ["r²SCAN single point with band energies (10 atoms, 256 k-points, bands at 50 k-points): 27 s on 4 vCPUs (AMD EPYC).", "r²SCAN single point with band energies, 4 runs (10 atoms, 256 k-points): from 13 s (bands at 126 k-points) to 30 s (bands at 320 k-points) on 16 vCPUs (AMD EPYC), summing to 91 s.", "BoltzTraP2, band interpolation and Boltzmann transport, 3 runs (10 atoms, 5 bands): from 8 s (50 irreducible k-points) to 9 s (276 irreducible k-points) on 4 vCPUs (AMD EPYC), summing to 25 s.", "Together these used 28 vCPU-minutes."]}}